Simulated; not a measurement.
{"material": "amorphous SiO₂/largely crystalline HfO₂ with an oxide layer of 50% B and 50% Ca", "family": "dipole layers between amorphous silica and largely crystalline hafnia", "design": {"dopant": "Ca", "codopant": "B", "share": 50}, "added_cations_1e14_per_cm2": {"B": 3.63, "Ca": 3.63}, "method": "Learned potentials made this structure. NEP89 quenched the two films, and PET-MAD relaxed them, and then, with every mass set to 25 u, melted the middle of the stack at 5000 K, held it at 3200 K for 4.5 ps, cooled it to 1400 K in 9 ps and then to 100 K, and relaxed it. r²SCAN at 500 eV (PAW, Γ point, dipole correction) then relaxed it for up to 12 steps, towards 0.12 eV/Å. Atoms tagged 0 stayed where the potentials put them, and those tagged 2 moved as one body. The undoped stacks' and crystalline oxides' values were calculated beforehand in the DFT code, with the same PAW files. A threshold shift is the vacuum step of a blank, which is the same stack with a layer of HfO₂, less this stack's.", "check_against_measurements": "This method missed its check: for six elements, differences between mean shifts were 0.32 V off, where 0.25 was allowed and predicting no change gives 0.44. That supports a large change's direction, and not its size. The other quantities are unchecked. No measured shift was compared for B. No measured shift was compared for Ca.", "limits": "There is no silicon channel, gate metal or fixed charge, and the layer was put at the interface by hand. The potentials have no explicit long-range electrostatics. PET-MAD's energies favour large dipoles more than r²SCAN's do, so it probably exaggerates differences between layers. The slab's free faces can set its gap. The melt's height is fixed by an assumed volume for each oxide, which the added thickness mostly repeats.", "note": "This is one small glass. Its step scatters from glass to glass by 0.6 to 1.2 V, depending on the layer, so only the mean of many is a prediction. A state's shares are as the DFT code divides it among the atoms, and another division would give other shares.", "zero_of_the_shifts": "The blank only adds HfO₂ to HfO₂, which should shift nothing, yet its vacuum step lies 0.26 ± 0.05 V from that of the stack with no layer, for an unknown cause. So the zero of these shifts is unsure by about that much, and those from the blank were mostly more negative than the measured ones.", "threshold_shift_of_all_cells_V": {"mean": -0.657, "standard_error": 0.076, "cells": 128, "mean_from_the_stack_with_no_layer": -0.392}, "r2SCAN": {"vacuum_step_hafnia_less_silica_eV": -0.558, "slab_gap_eV": 3.788, "highest_filled_state_shares": {"O": 0.95, "Si": 0.0, "Hf": 0.05, "Ca": 0.0, "B": 0.0}, "lowest_empty_state_shares": {"O": 0.55, "Si": 0.03, "Hf": 0.26, "Ca": 0.14, "B": 0.01}, "threshold_shift_V": -1.082, "largest_force_left_eV_per_angstrom": 0.733, "dopants": {"B": {"effective_coordination_number": 3.19, "oxygen_bond_angstrom": 1.4, "share_of_its_oxygens_on_Si": 0.38, "share_of_its_oxygens_on_Hf": 0.62}, "Ca": {"effective_coordination_number": 4.56, "oxygen_bond_angstrom": 2.312, "share_of_its_oxygens_on_Si": 0.47, "share_of_its_oxygens_on_Hf": 0.6}}, "Si_O_Si_bridges": 42, "oxygens_on_one_Si": 12, "O_O_bonds": 0}, "HSE06_on_that_structure": {"vacuum_step_hafnia_less_silica_eV": -0.609, "slab_gap_eV": 4.779}, "structure_from_the_learned_potentials": {"cell_angstrom": [10.5, 10.5, 29.0], "elements": "O O Si O Si O Si O O O O Si O Si O O Si O O O O O O Si O O O O Si O O O Si Si Si O O Si O O Si O Si O O Si Si O O Si O Si Si O Si Si O O O O O O O O O O O Si O O Si Si O O Hf Hf O O O Hf Hf O O O O Hf Hf O Hf O Hf Hf O O O O O O O Hf Hf O O O O O O O O O Hf Hf O O O Hf Hf O O Hf O Hf O O O O Hf O Hf Hf O Hf Hf O O O O O Hf O Hf O O O Ca O O O Ca O O B O O O B Ca B O B Ca O", "tags": "000011001110110101010000001100001000010110110011101011110100011001001010111221221112122122212111212211112111122112121222212221112221122212121221111111111111111111", "positions_angstrom": [[2.664, 7.051, 7.697], [5.564, 3.476, 8.168], [6.219, 0.589, 7.198], [2.446, 10.055, 9.108], [4.381, 4.211, 12.043], [7.642, 2.416, 10.678], [6.163, 3.412, 6.667], [1.375, 8.033, 5.664], [5.969, 0.332, 10.926], [6.747, 6.551, 10.24], [0.258, 6.847, 12.428], [8.824, 4.387, 7.486], [5.692, 8.305, 11.85], [8.621, 4.698, 15.468], [7.292, 1.156, 8.31], [0.985, 5.395, 10.506], [5.41, 6.345, 6.174], [4.119, 7.112, 10.038], [6.736, 7.254, 5.865], [0.352, 10.388, 10.357], [0.376, 8.959, 7.915], [8.032, 5.595, 8.165], [9.531, 3.603, 8.726], [0.558, 3.048, 8.748], [3.46, 4.846, 8.746], [6.916, 9.828, 6.463], [3.598, 5.549, 18.106], [7.561, 1.953, 13.812], [0.179, 8.973, 6.317], [4.008, 6.889, 5.48], [3.392, 2.081, 8.768], [5.607, 4.732, 5.85], [1.312, 4.091, 11.402], [7.649, 8.38, 6.656], [3.836, 6.4, 8.624], [9.908, 4.815, 6.345], [5.872, 1.86, 6.201], [9.581, 10.256, 11.324], [5.21, 6.528, 7.773], [1.212, 7.955, 10.163], [8.372, 0.589, 13.697], [7.77, 8.082, 8.266], [5.406, 6.977, 11.014], [9.319, 6.83, 10.096], [9.162, 8.438, 6.018], [3.307, 0.58, 8.146], [7.97, 6.799, 9.214], [9.657, 8.817, 12.054], [9.544, 0.855, 12.542], [0.934, 4.253, 6.239], [5.03, 5.773, 12.08], [4.21, 3.451, 9.032], [7.268, 1.038, 10.023], [9.043, 0.2, 15.125], [1.048, 9.339, 9.341], [6.002, 9.866, 12.251], [0.987, 2.714, 5.618], [4.643, 3.511, 10.616], [1.383, 4.032, 7.769], [1.86, 5.415, 5.606], [4.829, 0.07, 7.894], [1.154, 2.933, 10.263], [8.337, 10.324, 10.323], [2.594, 0.757, 6.691], [7.766, 3.491, 6.686], [8.168, 5.244, 14.028], [0.278, 0.039, 5.81], [2.464, 6.873, 6.077], [4.966, 10.103, 13.496], [0.528, 1.597, 7.999], [0.276, 6.811, 10.788], [1.073, 1.298, 6.47], [1.987, 10.133, 19.591], [0.587, 5.152, 18.355], [9.339, 5.027, 19.2], [2.381, 8.707, 23.099], [0.911, 8.71, 21.706], [5.061, 3.326, 19.941], [8.881, 8.718, 21.499], [2.383, 1.705, 23.099], [3.609, 8.759, 19.423], [7.057, 0.831, 19.164], [9.985, 6.954, 19.856], [1.235, 10.458, 23.52], [4.561, 0.076, 19.813], [2.382, 5.203, 23.097], [10.299, 3.456, 21.984], [2.255, 2.775, 15.318], [7.636, 5.208, 23.083], [3.68, 6.956, 23.469], [5.045, 6.957, 21.994], [2.146, 5.42, 19.469], [3.679, 10.456, 23.474], [1.377, 9.167, 17.314], [2.026, 7.488, 19.437], [4.738, 8.907, 17.672], [8.882, 1.707, 21.501], [5.91, 2.571, 17.292], [0.914, 5.206, 21.701], [5.043, 10.457, 21.996], [2.792, 1.419, 19.753], [7.282, 3.897, 15.965], [4.944, 7.224, 19.737], [7.494, 7.334, 17.857], [3.628, 8.711, 21.513], [6.03, 4.871, 17.714], [9.945, 3.789, 15.415], [2.451, 3.407, 19.408], [7.069, 0.138, 16.466], [6.157, 8.708, 21.7], [5.046, 3.456, 21.993], [4.363, 3.631, 18.253], [8.016, 3.59, 18.312], [6.159, 1.705, 21.707], [8.881, 5.838, 16.668], [10.3, 6.957, 21.982], [5.546, 6.85, 17.792], [8.932, 6.96, 23.452], [6.489, 10.455, 23.518], [7.634, 8.708, 23.085], [8.885, 5.209, 21.498], [0.338, 8.744, 19.015], [1.235, 3.457, 23.52], [8.93, 10.46, 23.462], [3.631, 1.704, 21.513], [2.67, 8.81, 15.077], [8.817, 1.579, 19.234], [10.366, 8.294, 14.281], [7.637, 1.706, 23.089], [10.297, 10.46, 21.986], [3.679, 3.453, 23.469], [4.562, 9.091, 15.25], [5.592, 0.534, 17.89], [6.159, 5.208, 21.699], [6.49, 3.461, 23.514], [1.238, 6.954, 23.515], [10.008, 3.318, 19.913], [8.93, 3.459, 23.454], [1.023, 7.832, 15.784], [3.631, 5.203, 21.513], [1.185, 4.168, 14.607], [0.913, 1.708, 21.704], [6.491, 6.959, 23.513], [9.183, 0.948, 17.357], [2.197, 0.744, 16.245], [4.46, 0.392, 16.007], [3.629, 1.636, 17.976], [7.434, 9.911, 13.053], [5.982, 5.524, 14.321], [5.336, 7.218, 15.737], [9.98, 10.453, 19.794], [8.417, 0.425, 16.358], [0.356, 3.841, 12.676], [9.76, 7.938, 17.252], [5.014, 3.646, 13.392], [10.253, 8.008, 12.975], [8.553, 3.363, 12.385], [6.914, 3.712, 17.362], [2.743, 4.284, 12.189], [8.672, 7.108, 17.22], [5.613, 1.953, 14.8], [1.529, 5.969, 15.376]]}, "structure_after_r2SCAN": {"cell_angstrom": [10.5, 10.5, 29.0], "elements": "O O Si O Si O Si O O O O Si O Si O O Si O O O O O O Si O O O O Si O O O Si Si Si O O Si O O Si O Si O O Si Si O O Si O Si Si O Si Si O O O O O O O O O O O Si O O Si Si O O Hf Hf O O O Hf Hf O O O O Hf Hf O Hf O Hf Hf O O O O O O O Hf Hf O O O O O O O O O Hf Hf O O O Hf Hf O O Hf O Hf O O O O Hf O Hf Hf O Hf Hf O O O O O Hf O Hf O O O Ca O O O Ca O O B O O O B Ca B O B Ca O", "tags": "000011001110110101010000001100001000010110110011101011110100011001001010111221221112122122212111212211112111122112121222212221112221122212121221111111111111111111", "positions_angstrom": [[2.664, 7.051, 7.697], [5.564, 3.476, 8.168], [6.219, 0.589, 7.198], [2.446, 10.055, 9.108], [4.274, 4.332, 11.981], [7.531, 2.517, 10.632], [6.163, 3.412, 6.667], [1.375, 8.033, 5.664], [5.806, 0.438, 10.722], [6.695, 6.473, 10.199], [0.043, 6.869, 12.429], [8.824, 4.387, 7.486], [5.843, 8.383, 11.68], [8.177, 5.164, 15.212], [7.292, 1.156, 8.31], [0.953, 5.461, 10.477], [5.41, 6.345, 6.174], [4.102, 7.224, 9.974], [6.736, 7.254, 5.865], [0.276, 10.4, 10.308], [0.376, 8.959, 7.915], [8.032, 5.595, 8.165], [9.531, 3.603, 8.726], [0.558, 3.048, 8.748], [3.46, 4.846, 8.746], [6.916, 9.828, 6.463], [2.843, 6.084, 17.63], [7.686, 2.287, 13.594], [0.179, 8.973, 6.317], [4.008, 6.889, 5.48], [3.392, 2.081, 8.768], [5.607, 4.732, 5.85], [1.215, 4.153, 11.38], [7.649, 8.38, 6.656], [3.836, 6.4, 8.624], [9.908, 4.815, 6.345], [5.872, 1.86, 6.201], [9.484, 10.244, 11.245], [5.21, 6.528, 7.773], [1.166, 7.992, 10.198], [8.253, 0.807, 13.552], [7.77, 8.082, 8.266], [5.39, 7.054, 10.945], [9.274, 6.76, 10.06], [9.162, 8.438, 6.018], [3.307, 0.58, 8.146], [7.928, 6.788, 9.201], [9.391, 8.725, 11.768], [9.555, 0.712, 12.544], [0.934, 4.253, 6.239], [4.874, 5.904, 11.996], [4.21, 3.451, 9.032], [7.174, 1.136, 9.981], [8.716, 0.375, 15.048], [1.035, 9.357, 9.339], [5.792, 9.985, 12.053], [0.987, 2.714, 5.618], [4.609, 3.549, 10.616], [1.383, 4.032, 7.769], [1.86, 5.415, 5.606], [4.829, 0.07, 7.894], [1.117, 2.959, 10.275], [8.229, 10.437, 10.309], [2.594, 0.757, 6.691], [7.766, 3.491, 6.686], [7.759, 5.657, 13.749], [0.278, 0.039, 5.81], [2.464, 6.873, 6.077], [4.497, 10.086, 13.026], [0.528, 1.597, 7.999], [0.203, 6.85, 10.778], [1.073, 1.298, 6.47], [1.108, 10.752, 19.225], [-0.184, 5.815, 18.043], [8.519, 5.614, 18.749], [1.401, 9.248, 22.598], [-0.069, 9.251, 21.204], [3.935, 3.82, 19.307], [7.902, 9.259, 20.997], [1.403, 2.246, 22.597], [2.61, 9.293, 18.848], [6.253, 1.36, 18.729], [8.992, 7.549, 19.401], [0.256, 11.0, 23.019], [3.721, 0.532, 19.295], [1.402, 5.744, 22.595], [9.319, 3.998, 21.482], [2.144, 3.842, 15.456], [6.656, 5.75, 22.582], [2.7, 7.497, 22.968], [4.065, 7.499, 21.492], [1.464, 5.89, 19.083], [2.699, 10.998, 22.973], [1.016, 9.279, 17.273], [1.154, 7.879, 19.329], [3.956, 9.418, 17.126], [7.902, 2.249, 21.0], [5.203, 3.048, 16.817], [-0.066, 5.747, 21.199], [4.063, 10.998, 21.495], [2.012, 2.007, 19.17], [6.877, 4.243, 15.634], [4.028, 7.79, 19.231], [6.711, 7.847, 17.394], [2.648, 9.252, 21.012], [5.194, 5.358, 16.923], [9.588, 4.403, 15.256], [1.484, 3.846, 18.602], [6.548, 0.607, 16.099], [5.178, 9.25, 21.199], [4.066, 3.998, 21.492], [3.454, 4.095, 17.457], [7.09, 4.198, 18.026], [5.18, 2.247, 21.205], [8.212, 6.365, 16.377], [9.321, 7.499, 21.481], [4.721, 7.352, 17.361], [7.953, 7.502, 22.95], [5.509, 10.997, 23.017], [6.655, 9.25, 22.584], [7.906, 5.751, 20.997], [-0.482, 9.218, 18.773], [0.255, 3.999, 23.019], [7.951, 11.002, 22.96], [2.652, 2.246, 21.011], [1.839, 9.579, 14.718], [7.993, 2.166, 18.834], [9.54, 8.318, 14.094], [6.657, 2.248, 22.588], [9.317, 11.002, 21.485], [2.7, 3.994, 22.968], [3.808, 9.513, 14.833], [4.859, 0.979, 17.456], [5.18, 5.75, 21.198], [5.51, 4.002, 23.013], [0.258, 7.496, 23.013], [9.163, 3.873, 19.431], [7.95, 4.0, 22.953], [0.388, 8.421, 15.556], [2.652, 5.745, 21.012], [0.807, 4.874, 14.483], [-0.066, 2.25, 21.203], [5.511, 7.501, 23.012], [8.536, 1.653, 16.98], [1.822, 1.515, 15.501], [3.989, 0.896, 15.38], [2.911, 1.995, 17.383], [7.101, 10.295, 12.987], [5.522, 5.848, 14.318], [4.531, 7.657, 15.31], [9.075, 10.962, 19.339], [7.905, 0.86, 16.103], [0.198, 4.019, 12.63], [9.03, 8.549, 16.902], [4.891, 3.83, 13.342], [9.792, 7.978, 12.837], [8.258, 3.864, 12.177], [6.172, 4.196, 16.932], [2.646, 4.364, 12.124], [7.95, 7.686, 16.859], [5.701, 2.257, 14.632], [1.088, 6.678, 15.165]]}, "run_times": ["melt and quench of 2 cells with the learned potential PET-MAD, 64 runs (162 atoms): 2,116 to 6,489 s each on 4 vCPUs (AMD EPYC, Intel Xeon).", "r²SCAN relaxation, 128 runs (162 atoms): 113 to 1,052 s each on 16 vCPUs (AMD EPYC, Intel Xeon).", "HSE06 single point, 4 runs (162 atoms): 430 to 796 s each on 16 vCPUs (AMD EPYC, Intel Xeon)."]}